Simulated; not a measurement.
{"formula": "C2H3KS3", "space_group": "P2_1/c", "property": "lattice thermal conductivity", "of": {"temperature_K": 600}, "method": {"name": "the phonons' Boltzmann equation with three-phonon, four-phonon and isotope scattering, and wave-like tunnelling between branches, on forces from r²SCAN+rVV10", "program": "The DFT code, phono3py 4.13 and FourPhonon 1.3, with our own scripts for the force constants", "known_error": "In our tests near 300 K, some in PBEsol, crystals that were too anharmonic for this method or had imaginary modes came out at 0.3 to 4 times the measured value."}, "notes": ["An element's sites are numbered in the order in which the structure lists them.", "Wavevectors q are in the reciprocal axes of the conventional cell.", "The remaining notes are on the crystal's structure and ground state.", "The gap in r²SCAN+rVV10 is typically 20 to 30% too narrow, by our tests."], "caution": "Some of these results are doubtful; see the notes after them.", "structure": {"cell": {"a": 7.552, "b": 6.519, "c": 12.718, "beta": 91.39}, "sites": [["K", "4e", 0.0022, 0.1793, 0.1181], ["C", "4e", 0.2067, 0.1964, 0.3835], ["C", "4e", 0.4541, 0.5388, 0.1656], ["H", "4e", 0.3879, 0.0315, 0.7319], ["H", "4e", 0.4165, 0.0383, 0.5923], ["H", "4e", 0.4216, 0.7014, 0.1603], ["S", "4e", 0.0189, 0.679, 0.1285], ["S", "4e", 0.3122, 0.0096, 0.3078], ["S", "4e", 0.3205, 0.1297, 0.9548]], "relaxed_in": "r²SCAN+rVV10", "starting_structure": "a measured one from the Crystallography Open Database"}, "values": {"conductivity_W_per_m_K": null}, "ground_state": {"method": "r²SCAN+rVV10", "program": "dft", "energy_above_hull_meV_per_atom": 99, "magnetic_order": "none"}, "notes_on_the_results": {"notes": ["The conductivity isn't settled, since at 600 K the calculated widths of its phonons are on average 89.3% of their frequencies, counting none as over 100%, and we trust this perturbation theory only up to 8%. Without four-phonon scattering, whose calculated rates are unsure once they are so high, the mean width would be 35.4%. The fitted force constants give no imaginary phonon.", "Much of the heat would pass by tunnelling between modes, which this method overestimates in a crystal of weakly bound layers, chains or molecules. The solution itself came to 0.19 W/(m K), as a mean over directions. That and the figures below may be far off, and count as no values. In our tests, crystals that were too anharmonic mostly came out at 0.4 to 0.9 times their measured conductivities, but CuI at 4 times. The force constants were fitted to the forces in 70 randomly displaced supercells, with Born charges found by perturbation theory with r²SCAN.", "By direction, the solution came to 0.14 W/(m K) along a, 0.22 along b and 0.22 along c. The lowest isn't settled, since much of it is tunnelling between modes, which this method overestimates across weakly bound layers or chains.", "The heat capacity is 1.80 MJ/(m³ K). In displacements as large as classical thermal motion's, the cubic forces are 24% of the harmonic ones. The strongest bonds set that figure, which says little of a loosely held atom. Over all the modes, most of which carry little heat, the phonons' widths are on average 89.3% of their frequencies, and would be 35.4% without four-phonon scattering. Four-phonon collisions make 83% of the scattering of those that carry the heat.", "Half of the heat is carried by phonons below 848 cm⁻¹, and nine tenths below 858, in a spectrum that reaches 3120 and whose widest gap runs from 1449 to 3013. Half is carried by free paths of over 0.01 nm, in modes that hold 0.96% of the heat capacity. Half is carried by phonons that are faster than 0.53 km/s, and half by those that live longer than 0.02 ps. These medians follow whichever modes still carry the heat, so more scattering can raise them.", "By frequency, 22% of the heat is carried below 800 cm⁻¹, and from there, in steps of 200 cm⁻¹, the shares are 71 and 6%, with 1% above 1200. By branch, counted from the lowest at each wavevector, the first 6 carry 3, 3, 1, 1, 1 and 0%, and the other 102 together 92%.", "These are the 8 modes with the largest shares of the heat on this mesh of 147 wavevectors, each with its number of equivalent wavevectors, its frequency, speed and lifetime, and their joint share: branch 71 at q = (1/7, 1/7, 0), ×4, 848 cm⁻¹, 0.76 km/s, 0.07 ps, 4.5%; branch 72 at q = (1/7, 0, −1/3), ×2, 858 cm⁻¹, 0.89 km/s, 0.07 ps, 3.2%; branch 72 at q = (1/7, 0, 0), ×2, 853 cm⁻¹, 2.0 km/s, 0.01 ps, 3.2%; branch 72 at q = (1/7, 0, 1/3), ×2, 854 cm⁻¹, 0.99 km/s, 0.04 ps, 2.3%; branch 71 at q = (0, 2/7, 1/3), ×4, 848 cm⁻¹, 0.54 km/s, 0.06 ps, 1.9%; branch 72 at q = (0, 0, 1/3), ×2, 848 cm⁻¹, 1.3 km/s, 0.02 ps, 1.9%; branch 84 at q = (1/7, 0, 0), ×2, 1037 cm⁻¹, 1.9 km/s, 0.01 ps, 1.9%; branch 72 at q = (0, 2/7, 1/3), ×4, 848 cm⁻¹, 0.56 km/s, 0.05 ps, 1.8%. The modes nearest Γ also stand for the longer waves that the mesh misses, so their shares, and those of the lowest frequencies, depend on the mesh. The four-phonon rates are sampled at random, so the lifetime and share of a mode that is scattered mostly that way can be far off.", "It would be 26% higher without four-phonon scattering, the same with one isotope of each element, and the same by relaxation times. Tunnelling between modes gives 100% of it, or 0.19 W/(m K), which is left out of the shares of the heat above. In grains of 100 nm, whose walls scatter every phonon, it is 0.19 W/(m K), or 100% as much. That includes 0.19 W/(m K) of tunnelling, which was calculated again with the walls' scattering added to the modes' widths. Of the heat in those grains, tunnelling aside, half is carried below 848 cm⁻¹ and nine tenths below 858, and the lowest three branches carry 7%. Tunnelling isn't calculated again for the mean values without four-phonon scattering and with one isotope of each element, but is held at 0.19 W/(m K).", "By the fitted force constants, the lowest optical mode at Γ is 28 cm⁻¹, with 59% of its kinetic energy on S (32% on S3 and 27% on S2) and 32% on K; and the lowest mode of the waves that double the cell, at q = (0, 0, 1/2), is 18 cm⁻¹, with 58% of its kinetic energy on S (21% on S2 and 21% on S3), 24% on K and 16% on C. Under 40 cm⁻¹ the fit can be off by tens of cm⁻¹, and can hide a weak instability. A mode can be low because its atoms are heavy, so these shares needn't show which atom is held most loosely.", "At 600 K its phonons are strongly damped. Heat then also shifts their frequencies, which is left out, and can change the value by a third or more. The widths and the four-phonon share may be too high, and the conductivity too low, since the crystal has stiff bonds, with phonons up to 3120 cm⁻¹, and where such bonds swing, as in a molecular ion, this method can overstate four-phonon scattering. Hydrogen's zero-point motion is large, and its effect on the force constants is left out. In our test, r²SCAN gave LiH 1.5 times its measured conductivity, and NaH 3 times a pressed pellet's.", "In its harmonic spectrum, by frozen waves, a mode at Γ or on the zone's boundary is too soft, beside the calculation's noise, to be sure of its frequency or that it's real."]}, "run_times": {"this_property": ["Drawing of randomly displaced supercells: 4 s on 4 vCPUs (Intel Xeon).", "r²SCAN+rVV10 single point, 74 runs: from 12 s (108 atoms, 2×2×2 k-mesh) to 48 s (180 atoms, 6 k-points) on 16 vCPUs (AMD EPYC), summing to 27 min.", "r²SCAN DFPT permittivity and Born charges with their ground state (36 atoms, 24 k-points, further k-points of its own for the field's response): 31 s on 16 vCPUs (AMD EPYC).", "phono3py and FourPhonon, phonon Boltzmann transport with three-phonon scattering and randomly sampled four-phonon processes, after a fit of force constants to given forces (36 atoms, 147 three-phonon q-points): 12 min on 16 vCPUs (AMD EPYC).", "Together these used 11 vCPU-hours."]}}